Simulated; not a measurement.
{"formula": "C12H7CuF5N", "space_group": "P-1", "property": "band gap", "method": {"name": "HSE06, without phonons or spin–orbit coupling, but for the values that name the coupling", "program": "dft", "known_error": ""}, "notes": ["Coordinates of k are in the reciprocal axes of the conventional cell."], "structure": {"cell": {"a": 5.876, "b": 6.99, "c": 13.216, "alpha": 91.57, "beta": 91.72, "gamma": 94.38}, "sites": [["N", "2i", 0.0771, 0.2134, 0.3624], ["H", "2i", 0.1471, 0.9321, 0.8659], ["H", "2i", 0.123, 0.1967, 0.0001], ["H", "2i", 0.2385, 0.9148, 0.6846], ["H", "2i", 0.408, 0.2779, 0.0354], ["H", "2i", 0.4026, 0.3387, 0.3942], ["H", "2i", 0.3201, 0.0308, 0.0358], ["H", "2i", 0.5229, 0.3233, 0.2165], ["Cu", "2i", 0.0102, 0.7639, 0.5031], ["C", "2i", 0.0188, 0.8729, 0.8108], ["C", "2i", 0.0271, 0.3876, 0.8029], ["C", "2i", 0.0665, 0.3635, 0.7007], ["C", "2i", 0.0725, 0.8619, 0.7099], ["C", "2i", 0.0893, 0.7276, 0.3689], ["C", "2i", 0.182, 0.6809, 0.1613], ["C", "2i", 0.1989, 0.1914, 0.1595], ["C", "2i", 0.2662, 0.1749, 0.0517], ["C", "2i", 0.2867, 0.278, 0.3344], ["C", "2i", 0.2956, 0.7931, 0.3292], ["C", "2i", 0.3447, 0.7723, 0.2277], ["C", "2i", 0.3527, 0.2682, 0.235], ["F", "2i", 0.1842, 0.477, 0.8672], ["F", "2i", 0.2274, 0.6568, 0.0632], ["F", "2i", 0.272, 0.4369, 0.6695], ["F", "2i", 0.4603, 0.8851, 0.3902], ["F", "2i", 0.4547, 0.1594, 0.8084]], "relaxed_in": "r²SCAN+rVV10", "starting_structure": "a measured one from the Crystallography Open Database"}, "values": {"band_gap_eV": 3.27, "gap_type": "direct", "valence_top_at": "zone-boundary point k = (0.5, 0, −0.5)", "conduction_bottom_at": "zone-boundary point k = (0.5, 0, −0.5)", "least_direct_gap_eV": 3.27, "band_gap_with_spin_orbit_eV": 3.26}, "ground_state": {"method": "r²SCAN+rVV10", "program": "dft", "energy_above_hull_meV_per_atom": 388, "band_gap_eV": 2.16, "magnetic_order": "none"}, "notes_on_the_results": {"notes": ["The valence bands are as high at the zone-boundary point k = (0.5, 0, 0), to within 0.01 eV.", "The gap with spin–orbit coupling is HSE06's, less the 0.01 eV that the coupling takes from the gap in r²SCAN on this structure.", "The remaining notes are on the crystal's structure and ground state.", "Its volume ends 7% smaller than in the measured structure from which it began. The calculation leaves out thermal and zero-point expansion."]}, "run_times": {"this_property": ["HSE06 single point with band energies (52 atoms, 24 k-points, bands at 4 k-points): 31 s on 32 vCPUs (AMD EPYC).", "r²SCAN single point, 2 runs (52 atoms): 7 s (24 k-points) and 17 s (80 k-points) on 16 vCPUs (AMD EPYC).", "r²SCAN single point with band energies, 2 runs (52 atoms, 24 k-points): 20 s (bands at 45 k-points) and 25 s (bands at 82 k-points) on 16 vCPUs (AMD EPYC).", "r²SCAN+SOC single point with band energies (52 atoms, 24 k-points, with a search for the band edges over many further k-points): 31 s on 16 vCPUs (AMD EPYC).", "Together these used 43 vCPU-minutes.", "Of these, the runs added for a study of the band edges with spin–orbit coupling (methods run: r²SCAN, r²SCAN+SOC) used 27 vCPU-minutes.", "A calculation may also rest on runs that weren't added for it."]}}